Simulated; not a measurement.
{"formula": "C14H14CoN2O8", "space_group": "P-1", "property": "relaxed structure and formation energy", "method": {"name": "r²SCAN+rVV10", "program": "dft", "known_error": "On molecular and organic crystals with hydrogen in our tests, none with a Hubbard U, it put 14 formation energies 0.1 eV per atom below their measured enthalpies, and made volumes 5% too small, on average. Its competing phases and elements may have used one too. Put on one zero, their energies agreed within 0.13 meV per atom in nine of ten, but about one magnetic run in fifty ended in another state."}, "notes": ["The hull is built from a list of measured and predicted phases of these elements, in the same method. Most of those were relaxed by a learned potential and then loosely by DFT, which in a few left the potential's cell as it was.", "In our tests the cohesive energies of 22 transition metals missed by 0.4 eV per atom on average, and a compound carries its elements' errors in proportion.", "The formation energy leaves out zero-point energy, which matters with so much hydrogen.", "An organic compound can lie far above the hull and still keep, since its bonds change only over high barriers.", "The groups are judged by their atoms' distances, and leave out bonds to metals.", "A label such as H1 counts that element's sites, in the structure's order.", "The formation energy is relative to N₂ molecules, H₂ molecules, ferromagnetic fcc Co (lower in r²SCAN+rVV10 than its usual form), graphite and O₂ molecules.", "Our list of phases has no other structure of this formula, so none was compared.", "Its gap is called direct or indirect in the zone of the magnetic cell, which is twice as large as the crystal's primitive cell and folds its bands.", "Without a U, the gap in r²SCAN+rVV10 of a compound with moments on an open d shell can be several times too narrow.", "r²SCAN+rVV10 can choose the wrong magnetic order, or give one to a crystal that really has none."], "structure": {"cell": {"a": 5.237, "b": 6.962, "c": 9.707, "alpha": 88.4, "beta": 83.15, "gamma": 75.44}, "sites": [["N", "2i", 0.1347, 0.3206, 0.8308], ["H", "2i", 0.2468, 0.5357, 0.0933], ["H", "2i", 0.2788, 0.0094, 0.4349], ["H", "2i", 0.3565, 0.3908, 0.3224], ["H", "2i", 0.3803, 0.8152, 0.8454], ["H", "2i", 0.446, 0.3125, 0.5113], ["H", "2i", 0.5177, 0.1861, 0.7498], ["H", "2i", 0.4761, 0.197, 0.0152], ["Co", "1a", 0, 0, 0], ["C", "2i", 0.0316, 0.4681, 0.5699], ["C", "2i", 0.0552, 0.9374, 0.691], ["C", "2i", 0.0677, 0.0183, 0.4405], ["C", "2i", 0.1058, 0.5592, 0.1856], ["C", "2i", 0.1599, 0.4845, 0.3143], ["C", "2i", 0.2843, 0.3548, 0.5942], ["C", "2i", 0.3318, 0.2823, 0.7244], ["O", "2i", 0.1033, 0.0117, 0.1988], ["O", "2i", 0.1749, 0.2317, 0.9515], ["O", "2i", 0.3009, 0.8609, 0.6857], ["O", "2i", 0.3609, 0.7941, 0.9475]], "relaxed_in": "r²SCAN+rVV10", "before_relaxation": {"source": "a measured one from the Crystallography Open Database", "space_group": "P-1", "cell": {"a": 5.308, "b": 7.285, "c": 9.814, "alpha": 86.53, "beta": 82.54, "gamma": 74.31}, "sites": [["N", "2i", 0.1275, 0.3185, 0.831], ["H", "2i", 0.2341, 0.5266, 0.1122], ["H", "2i", 0.2448, 0.0126, 0.4388], ["H", "2i", 0.3224, 0.402, 0.3262], ["H", "2i", 0.373, 0.806, 0.858], ["H", "2i", 0.4107, 0.3209, 0.5233], ["H", "2i", 0.4876, 0.201, 0.741], ["H", "2i", 0.49, 0.21, 0.015], ["Co", "1a", 0, 0, 0], ["C", "2i", 0.0295, 0.4653, 0.5703], ["C", "2i", 0.0566, 0.9384, 0.6905], ["C", "2i", 0.0677, 0.0169, 0.4404], ["C", "2i", 0.1063, 0.5604, 0.1872], ["C", "2i", 0.1592, 0.4859, 0.3153], ["C", "2i", 0.2756, 0.3498, 0.5955], ["C", "2i", 0.3221, 0.2777, 0.7258], ["O", "2i", 0.0967, 0.0048, 0.2007], ["O", "2i", 0.1659, 0.233, 0.9541], ["O", "2i", 0.2963, 0.8561, 0.6852], ["O", "2i", 0.3635, 0.8039, 0.9484]]}}, "values": {"formation_energy_eV_per_atom": -0.394, "energy_above_hull_meV_per_atom": 268, "cohesive_energy_eV_per_atom": 4.96, "band_gap_eV": 0.93, "gap_is_direct": false, "least_direct_gap_eV": 0.94, "density_g_per_cm3": 1.94, "volume_Å3_per_atom": 8.72, "magnetic_order": "antiferromagnetic", "kind_of_order_is_decided_in_this_method": true, "net_moment_μB_per_formula_unit": 0.0, "covalent_groups_of_non_metals_per_formula_unit": {"C10H8N2O2": 1, "C4H2O4": 1, "H2O": 2}, "dimensions_of_bonding": 2, "is_polar": false, "nearest_neighbours_Å": {"H–O": 0.98, "H–C": 1.08, "C–O": 1.26, "N–O": 1.32, "C–C": 1.33, "Co–O": 2.06}, "neighbours": {"N": "1 O at 1.32 Å and 2 C at 1.35 Å", "H1, H2, H3, H5 and H6": "1 C at 1.08 to 1.09 Å", "H4 and H7": "1 O at 0.98 to 1.00 Å, facing 1 O at 1.65 to 1.72 Å (O–H···O 160 to 169°)", "Co": "6 O (2 at 2.06, 2 at 2.07 and 2 at 2.08 Å) [CoO₆ octahedron]", "C1": "3 C (2 at 1.40 and 1 at 1.47 Å)", "C2": "2 O at 1.26 and 1.27 Å (126° apart) and 1 C at 1.49 Å", "C3, C5 and C6": "1 H at 1.08 to 1.09 Å and 2 C at 1.33 to 1.49 Å (C–C–C 121 to 123°)", "C4 and C7": "1 H at 1.08 to 1.09 Å, 1 N at 1.35 Å and 1 C at 1.37 Å (N–C–C 120°)", "O1": "1 C at 1.27 Å and 1 Co at 2.07 Å (C–O–Co 127°)", "O2": "1 N at 1.32 Å and 1 Co at 2.06 Å (N–O–Co 117°)", "O3": "1 C at 1.26 Å", "O4": "2 H at 0.98 and 1.00 Å (109° apart) and 1 Co at 2.08 Å"}, "lowest_mixture_of_other_formulas": [{"formula": "C", "share_of_atoms": 0.325}, {"formula": "(NH4)4(CO3)(HCO3)2·H2O", "space_group": "Fmm2", "share_of_atoms": 0.316, "formation_energy_eV_per_atom": -0.915, "structure_is_from": "the Materials Project"}, {"formula": "H2O", "space_group": "R-3", "share_of_atoms": 0.154, "formation_energy_eV_per_atom": -1.067, "structure_is_from": "the Materials Project"}, {"formula": "(NH4)2CO3·H2O", "space_group": "Pnma", "share_of_atoms": 0.145, "formation_energy_eV_per_atom": -0.855, "structure_is_from": "OQMD"}, {"formula": "Co3O4", "space_group": "Fd-3m", "share_of_atoms": 0.06, "formation_energy_eV_per_atom": -1.409, "structure_is_from": "the Materials Project"}], "energy_above_that_mixture_meV_per_atom": 268}, "measured": ["Measured at an unlisted temperature: a = 5.308 Å, b = 7.285 Å, c = 9.814 Å, α = 86.53°, β = 82.54° and γ = 74.31° (Manna et al., Dalton transactions, 2007; COD 7005162). The relaxed volume is 6.1% smaller. In the measured cell, the relaxed fractional coordinates put every atom but H within 0.08 Å of its measured place, and every H within 0.21 Å. A measured place of H is often rough, above all where it was found with X-rays, which hardly see H and put it too near the atom that it is bonded to.", "Measured: volume 9.29 Å³/atom (293 K, diffraction)."], "notes_on_the_results": {"notes": ["DFT reaches this structure both by itself and after a learned potential has taken the relaxation's first steps. No distortion of lower symmetry was looked for, except any that an order of spins or orbitals brings, so the crystal may be unstable against one.", "Its volume ends 6% smaller than in the measured structure from which it began. The calculation leaves out thermal and zero-point expansion.", "The strongest bonds, judged by their lengths, form layers, and the shortest contact between those is H–O at 1.72 Å. Between atoms other than H it is O–O at 2.69 Å."]}, "run_times": {"relaxation_and_ground_state": ["The learned potential PET-OMat, first guess at the structure, which DFT may not use (39 atoms): 15 s on 4 vCPUs (Intel Xeon).", "r²SCAN+rVV10 single point, 17 runs: from 8 s (39 atoms, 60 k-points, light settings) to 73 s (39 atoms, 144 k-points, spin-polarised) on 16 vCPUs (AMD EPYC), summing to 7.6 min.", "r²SCAN+rVV10 relaxation, 9 runs: from 24 s (39 atoms, 60 k-points, spin-polarised, 2 steps) to 88 s (39 atoms, 60 k-points, spin-polarised, 14 steps) on 16 vCPUs (AMD EPYC), summing to 7.4 min.", "r²SCAN+rVV10 single point with band energies, 2 runs (78 atoms, 72 k-points, spin-polarised): 2.6 min (bands at 60 k-points) and 3.2 min (bands at 150 k-points) on 16 vCPUs (AMD EPYC).", "Together these used 5.6 vCPU-hours."]}}